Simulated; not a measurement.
{"formula": "RbPdHBr6", "space_group": "P-1", "property": "spin–orbit splittings at the band edges", "method": {"name": "r²SCAN with spin–orbit coupling", "program": "dft", "known_error": "In our tests on 11 semiconductors with no atom heavier than tellurium, r²SCAN's split-off energies were typically 5% under the measured ones (in Carrier and Wei, arXiv:cond-mat/0403409), while its gaps are usually too narrow, and its spin splittings have had only one test against measurement (Sakano et al., arXiv:1205.3005)."}, "notes": ["The bands, and so the gap, were made self-consistent with spin–orbit coupling, with no atom moved.", "The crystal has an inversion, which with time reversal keeps every level twofold, so no band's spins are split.", "Coordinates of k are in the reciprocal axes of the conventional cell."], "caution": "The crystal's structure or ground state is in some doubt; see the notes after the results.", "structure": {"cell": {"a": 6.298, "b": 6.482, "c": 7.858, "alpha": 105.1, "beta": 107.61, "gamma": 109.35}, "sites": [["Rb", "1a", 0, 0, 0], ["Pd", "1g", 0, 0.5, 0.5], ["H", "1h", 0.5, 0.5, 0.5], ["Br", "2i", 0.0852, 0.5889, 0.2302], ["Br", "2i", 0.2744, 0.2983, 0.5295], ["Br", "2i", 0.3606, 0.8839, 0.7466]], "relaxed_in": "r²SCAN+rVV10", "starting_structure": "a calculated one from the Alexandria database"}, "values": {"r²SCAN_gap_without_the_coupling_eV": 0.69, "r²SCAN_gap_with_the_coupling_eV": 0.69, "valence_top_at": "near k = (0.25, −0.25, 0.46)", "conduction_bottom_at": "zone-boundary point k = (0.5, −0.5, 0)", "valence_spin_splitting_meV": 0, "valence_spin_splitting_coefficient_α_eV_Å": 0, "conduction_spin_splitting_meV": 0, "conduction_spin_splitting_coefficient_α_eV_Å": 0}, "ground_state": {"method": "r²SCAN+rVV10", "program": "dft", "energy_above_hull_meV_per_atom": 56, "magnetic_order": "none"}, "notes_on_the_results": {"notes": ["Without the coupling, neither edge is a threefold level that lies clear of the other bands, so no split-off energy is given.", "The remaining notes are on the crystal's structure and ground state.", "In our tests on compounds of Rh, Ir, Pd, Pt or Au with oxygen or a halogen, so narrow a gap in r²SCAN+rVV10 was typically 45 to 65% narrower than HSE06's, which may itself be too wide."]}, "run_times": {"this_property": ["r²SCAN single point (9 atoms, 36 k-points): 12 s on 4 vCPUs (Intel Xeon).", "r²SCAN single point (9 atoms, 175 k-points): 16 s on 16 vCPUs (Intel Xeon).", "r²SCAN single point with band energies, 3 runs (9 atoms, 100 k-points): from 8 s (bands at 30 k-points) to 19 s (bands at 294 k-points) on 16 vCPUs (Intel Xeon), summing to 45 s.", "r²SCAN+SOC single point with band energies (9 atoms, 72 k-points, with a search for the band edges over many further k-points): 17 s on 16 vCPUs (Intel Xeon).", "Together these used 22 vCPU-minutes."]}}